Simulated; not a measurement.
{"formula": "Ca5(AsO4)3F", "space_group": "P-1", "property": "Seebeck coefficient against doping and temperature", "of": {"carriers": "holes"}, "method": {"name": "Boltzmann equation at a constant relaxation time, on r²SCAN's bands with spin–orbit coupling", "program": "The DFT code and BoltzTraP2 26.3.1", "known_error": "In our only tests with gaps over 1 eV in r²SCAN, on three oxides and TiCoSb, whose gaps reach 2.2 eV, it fell short of all 14 measured coefficients, typically by a third. Our checks add no k-points between the lines that a note describes, so a value can occasionally be off by several times what they show, above all where many bands cross near an edge, as in a supercell."}, "notes": ["Each mass is that of one parabolic band with as many holes and the same conductivity or Seebeck coefficient.", "The values without an axis are for grains of all orientations side by side. In so low a symmetry the axes are the conductivity's principal ones, which are found anew at each doping and temperature.", "While one sign of carrier conducts, the coefficient depends on how the relaxation time changes with energy, and not on its length. The second set of values has scattering in proportion to the density of states, which in doped crystals missed measurements by more, nearly always falling short, and sometimes had the wrong sign.", "Doping only moves the Fermi level in the static crystal's bands, which is crude at 10²¹ per cm³. Phonon drag and polarons are left out, and whether the crystal can be so doped or so heated isn't calculated.", "The remaining notes are on the crystal's structure and ground state.", "The gap in r²SCAN is typically 20 to 30% too narrow, by our tests."], "caution": "Some of these results are doubtful; see the notes after them.", "structure": {"cell": {"a": 6.98, "b": 9.558, "c": 9.653, "alpha": 60.55, "beta": 88.09, "gamma": 89}, "sites": [["Ca", "2i", 0.0022, 0.311, 0.3455], ["Ca", "2i", 0.2328, 0.749, 0.2477], ["Ca", "2i", 0.2442, 0.0077, 0.7556], ["Ca", "2i", 0.2665, 0.228, 1.006], ["Ca", "2i", 0.4958, 0.3563, 0.3006], ["As", "2i", 0.2258, 0.6283, 0.9735], ["As", "2i", 0.2631, 0.3891, 0.6303], ["As", "2i", 0.2632, 0.9737, 0.3959], ["O", "2i", 0.0509, 0.7679, 0.8981], ["O", "2i", 0.0515, 0.903, 0.3746], ["O", "2i", 0.0981, 0.2774, 0.7727], ["O", "2i", 0.2188, 0.5186, 0.879], ["O", "2i", 0.2161, 0.5191, 0.1737], ["O", "2i", 0.2116, 0.5877, 0.5324], ["O", "2i", 0.2575, 0.1745, 0.3125], ["O", "2i", 0.2789, 0.3125, 0.5065], ["O", "2i", 0.2956, 0.8757, 0.595], ["O", "2i", 0.4271, 0.9248, 0.2954], ["O", "2i", 0.4364, 0.7278, 0.9141], ["O", "2i", 0.4625, 0.3695, 0.7343], ["F", "2i", 0.2556, 0.9821, 0.0063]], "relaxed_in": "r²SCAN", "starting_structure": "a measured one from the Crystallography Open Database"}, "values": {"net_doping_per_cm3": [1e+18, 1e+19, 1e+20, 1e+21], "seebeck_coefficient_microvolt_per_K": {"300 K": [775, 577, 379, 190], "600 K": [844, 645, 447, 250], "900 K": [873, 674, 476, 277]}, "seebeck_coefficient_with_scattering_by_density_of_states_microvolt_per_K": {"300 K": [728, 530, 333, 153], "600 K": [822, 624, 426, 232], "900 K": [860, 662, 463, 266]}, "seebeck_coefficient_by_axis_microvolt_per_K": {"best conducting": {"300 K": [779, 581, 383, 196], "600 K": [844, 646, 447, 250], "900 K": [867, 669, 470, 271]}, "second": {"300 K": [764, 565, 368, 177], "600 K": [834, 635, 437, 240], "900 K": [867, 669, 471, 272]}, "third": {"300 K": [785, 587, 389, 198], "600 K": [858, 659, 461, 264], "900 K": [893, 694, 496, 298]}}, "conductivity_over_relaxation_time_1e18_per_ohm_m_s": {"300 K": [0.0013, 0.013, 0.13, 1.1], "600 K": [0.00088, 0.0088, 0.088, 0.84], "900 K": [0.00069, 0.0069, 0.069, 0.67]}, "conductivity_over_relaxation_time_by_axis_1e18_per_ohm_m_s": {"best conducting": {"300 K": [0.0019, 0.019, 0.19, 1.7], "600 K": [0.0013, 0.013, 0.13, 1.3], "900 K": [0.001, 0.01, 0.1, 1.0]}, "second": {"300 K": [0.0013, 0.013, 0.12, 1.1], "600 K": [0.00079, 0.0079, 0.079, 0.74], "900 K": [0.0006, 0.006, 0.06, 0.57]}, "third": {"300 K": [0.00069, 0.0069, 0.068, 0.61], "600 K": [0.00051, 0.0051, 0.051, 0.49], "900 K": [0.00043, 0.0043, 0.043, 0.42]}}, "fermi_level_below_the_valence_band_top_eV": {"300 K": [-0.18, -0.12, -0.06, 0.0], "600 K": [-0.42, -0.3, -0.18, -0.05], "900 K": [-0.66, -0.48, -0.31, -0.12]}, "conductivity_mass_in_electron_masses": {"300 K": [22, 22, 22, 25], "600 K": [32, 32, 32, 34], "900 K": [41, 41, 41, 42]}, "seebeck_mass_in_electron_masses": {"300 K": [8.8, 8.8, 8.8, 8.8], "600 K": [7.5, 7.5, 7.5, 7.3], "900 K": [6.3, 6.3, 6.3, 6.1]}, "highest_power_factor_over_relaxation_time_1e10_W_per_m_K2_s": {"300 K": 4.0, "600 K": 5.2, "900 K": 5.1}, "doping_at_that_power_factor_per_cm3": {"300 K": 1e+21, "600 K": 1e+21, "900 K": 1e+21}, "seebeck_coefficient_at_that_power_factor_microvolt_per_K": {"300 K": 190, "600 K": 250, "900 K": 277}, "gap_of_these_bands_eV": 5.06}, "ground_state": {"method": "r²SCAN", "program": "dft", "energy_above_hull_meV_per_atom": 0, "magnetic_order": "none"}, "notes_on_the_results": {"notes": ["The holes are so heavy that they may hop rather than move in bands, which the calculation assumes.", "The bands have a gap of 5.06 eV, against a gap of 5.06 eV without spin–orbit coupling.", "Within 0.3 eV of their top, the valence bands have maxima at the zone-boundary point k = (0.5, 0.5, 0.5) (one valley), at a point near k = (−0.25, 0.42, 0.42) (one valley, 0.06 eV lower), at the zone-boundary point k = (0.5, 0.5, 0) (one valley, 0.08 eV lower), at the zone-boundary point k = (0, 0.5, 0.5) (one valley, 0.12 eV lower) and further off at other points. Here k is in the reciprocal axes of the conventional cell. Valleys with a barrier of under 15 meV between them count as one. Where two bands cross, the interpolation can make the crossing look like a valley.", "The sums count the calculated bands' states within 1.2 eV of the band edges, with BoltzTraP2's limit on the Fermi function's argument (fd._FD_XMAX) set to 60. For the second set, our script finds the mean squared velocity at each energy in bins of 0.005 meV, on up to eight randomly shifted k-meshes.", "BoltzTraP2 interpolated the bands from 996 k-points that symmetry leaves distinct, and misses further points near the edges by about 2 meV. The crystal's lattice planes lie up to 8.4 Å apart, so each k-point near a band edge was put on a line of 16 across the zone, at right angles to those planes. As a check, the sums were repeated with lines of half as many, and with a Fourier series that is smoother from one line to the next, each time with other random shifts. That changes the given tables of Seebeck coefficients and conductivities by 3% or less, with a coefficient's size taken as at least 86 μV/K and at most 500.", "The highest power factor is sought among the dopings of 10¹⁷ to 10²¹ per cm³ that give the coefficient the carriers' own sign, and leave the Fermi level within 0.5 eV of the gap. At 300, 600 and 900 K it is still rising at one of those limits."]}, "run_times": {"this_property": ["r²SCAN+SOC single point with band energies, 3 runs (42 atoms, 24 k-points): from 52 s (bands at 20 k-points) to 6.8 min (bands at 111 k-points) on 16 vCPUs, summing to 9.4 min.", "r²SCAN+SOC single point with band energies, 8 runs (42 atoms, 24 k-points): from 4.1 min to 16 min (both of those: bands at 109 k-points) on 16 vCPUs (Intel Xeon), summing to 72 min.", "BoltzTraP2, band interpolation and Boltzmann transport, 3 runs (42 atoms, 32 bands): from 40 s to 45 s (both of those: 996 irreducible k-points) on 4 vCPUs, summing to 2.1 min.", "BoltzTraP2, band interpolation and search for valleys (42 atoms, 32 bands, 133 irreducible k-points): 2 s on 4 vCPUs (Intel Xeon).", "Together these used 22 vCPU-hours."]}}